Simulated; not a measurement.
{"formula": "La2Ni3P4", "space_group": "P-4m2", "property": "electric field gradients and quadrupole couplings", "method": {"name": "r²SCAN", "program": "our DFT code", "known_error": "In our tests on 74 crystals, 83 quadrupole couplings of various elements lay typically 10% from the measured ones, and within 25% four times in five, though small ones can be far off."}, "notes": ["The gradients are for atoms at rest. Vzz is the tensor's principal value of largest size. A coupling is the size of eQVzz/h, for the isotope's tabulated quadrupole moment Q (Stone, IAEA, INDC(NDS)-0833, 2021). A site's number counts its element's sites in the structure's order."], "caution": "Some of these results are doubtful; see the notes after them.", "structure": {"cell": {"a": 4.032, "c": 9.22}, "sites": [["La", "2g", 0, 0.5, 0.2659], ["Ni", "1a", 0, 0, 0], ["Ni", "1b", 0.5, 0.5, 0], ["Ni", "1c", 0.5, 0.5, 0.5], ["P", "2g", 0, 0.5, 0.6229], ["P", "2g", 0, 0.5, 0.8794]], "relaxed_in": "r²SCAN", "starting_structure": "a guess, made by putting other elements into another crystal's structure, and relaxing or resizing it with learned potentials"}, "values": {"sites": {"La": {"Vzz_1e21_V_per_m2": -1.87, "asymmetry": 0.28, "Vzz_axis": "at right angles to c", "isotope": "139La", "quadrupole_coupling_size_MHz": 9.3, "highest_NQR_line_MHz": 1.98}, "Ni1": {"Vzz_1e21_V_per_m2": 1.64, "asymmetry": 0.0, "isotope": "61Ni", "quadrupole_coupling_size_MHz": 6.44, "highest_NQR_line_MHz": 3.22}, "Ni2": {"Vzz_1e21_V_per_m2": 0.99, "asymmetry": 0.0, "isotope": "61Ni", "quadrupole_coupling_size_MHz": 3.89, "highest_NQR_line_MHz": 1.95}, "Ni3": {"Vzz_1e21_V_per_m2": 2.33, "asymmetry": 0.0, "isotope": "61Ni", "quadrupole_coupling_size_MHz": 9.14, "highest_NQR_line_MHz": 4.57}, "P1": {"Vzz_1e21_V_per_m2": 8.64, "asymmetry": 0.28}, "P2": {"Vzz_1e21_V_per_m2": 6.81, "asymmetry": 0.2}}}, "ground_state": {"method": "r²SCAN", "program": "our DFT code", "energy_above_hull_meV_per_atom": 20, "magnetic_order": "none"}, "notes_on_the_results": {"notes": ["The gradient at Ni1, Ni2 and Ni3 is less sure than the known error says. In our repeats of gradients over 0.3 × 10²¹ V/m² that passed our other checks, our DFT code's and VASP's sizes differed by over a quarter at 17 of 48 sites of Ni and 12 of 44 of Ir, against 4% of all others.", "At Ni1, Ni2, Ni3, P1 and P2, a coarser mesh of k-points may change the gradient by up to a quarter, or by 0.04 × 10²¹ V/m² where it is small."]}, "run_times": {"this_property": ["Our DFT code, r²SCAN single point with electric field gradients (9 atoms, 2,700 k-points): 28 s on 16 vCPUs (AMD EPYC).", "Our DFT code, r²SCAN single point with electric field gradients (9 atoms, 1,210 k-points): 50 s on 4 vCPUs (AMD EPYC).", "Together these used 11 vCPU-minutes."]}}